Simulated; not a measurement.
{"formula": "HgGaCl4", "space_group": "P-1", "property": "electric field gradients and quadrupole couplings", "method": {"name": "r²SCAN+rVV10", "program": "dft", "known_error": "These runs use's own PAW data, which differ from the ground state's."}, "notes": ["The gradients are for atoms at rest. Vzz is the tensor's principal value of largest size. A coupling is the size of eQVzz/h, for the isotope's tabulated quadrupole moment Q (Stone, IAEA, INDC(NDS)-0833, 2021). A site's number counts its element's sites in the structure's order.", "Spin–orbit coupling is left out, which can move the gradients at and beside Hg. In our tests it moved some heavy elements' by next to nothing, and Bi's in Bi₂Se₃ by over half.", "We haven't compared a gradient at Hg with measurement, so the known error doesn't cover it.", "The remaining notes are on the crystal's structure and ground state.", "In a crystal of molecules, the gap in r²SCAN+rVV10 was typically 35 to 45% narrower than by G₀W₀ in our tests."], "values": {"sites": {"Hg": {"Vzz_1e21_V_per_m2": -41.4, "asymmetry": 0.25, "Vzz_axis": "along its bonds to Cl and Hg", "isotope": "201Hg", "quadrupole_coupling_size_MHz": 387, "highest_NQR_line_MHz": 196}, "Ga": {"Vzz_1e21_V_per_m2": 4.85, "asymmetry": 0.35, "isotope": "69Ga", "quadrupole_coupling_size_MHz": 20.0, "highest_NQR_line_MHz": 10.2}, "Cl1": {"Vzz_1e21_V_per_m2": 17.8, "asymmetry": 0.24, "isotope": "35Cl", "quadrupole_coupling_size_MHz": 35.2, "highest_NQR_line_MHz": 17.8}, "Cl2": {"Vzz_1e21_V_per_m2": -15.6, "asymmetry": 0.5, "isotope": "35Cl", "quadrupole_coupling_size_MHz": 30.8, "highest_NQR_line_MHz": 16.0}, "Cl3": {"Vzz_1e21_V_per_m2": 16.6, "asymmetry": 0.09, "isotope": "35Cl", "quadrupole_coupling_size_MHz": 32.9, "highest_NQR_line_MHz": 16.5}, "Cl4": {"Vzz_1e21_V_per_m2": 16.8, "asymmetry": 0.36, "isotope": "35Cl", "quadrupole_coupling_size_MHz": 33.2, "highest_NQR_line_MHz": 17.0}}}, "structure": {"cell": {"a": 6.346, "b": 6.369, "c": 9.275, "alpha": 83.33, "beta": 74.24, "gamma": 61.78}, "sites": [["Hg", "2i", 0.0647, 0.4887, 0.1208], ["Ga", "2i", 0.3845, 0.8518, 0.7513], ["Cl", "2i", 0.1081, 0.8305, 0.6689], ["Cl", "2i", 0.2497, 0.4693, 0.3335], ["Cl", "2i", 0.3275, 0.8337, 0.9942], ["Cl", "2i", 0.4188, 0.1719, 0.6748]], "relaxed_in": "r²SCAN+rVV10", "starting_structure": "a calculated one from the Materials Project"}, "ground_state": {"method": "r²SCAN+rVV10", "program": "dft", "energy_above_hull_meV_per_atom": 0, "magnetic_order": "none"}, "run_times": {"this_property": ["r²SCAN+rVV10 single point with electric field gradients (12 atoms, 144 k-points): 34 s on 4 vCPUs (Intel Xeon)."]}}